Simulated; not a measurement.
{"formula": "LaIrSi3", "space_group": "I4mm", "property": "relaxed structure and formation energy", "method": {"name": "r²SCAN", "program": "dft", "known_error": "On alloys and other crystals with few anions or none in our tests, it missed measured formation enthalpies by 0.05 eV per atom and volumes by 1.5% on average."}, "notes": ["A learned potential took the relaxation's first steps, and DFT finished it. No distortion of lower symmetry was looked for, except any that an order of spins or orbitals brings, so the crystal may be unstable against one.", "The values with spin–orbit coupling rest on a further run, with no atom moved. All the others leave it out.", "The hull is built from a list of measured and predicted phases of these elements, in the same method. Most of those were relaxed by a learned potential and then loosely by DFT, which in a few left the potential's cell as it was.", "In our tests the cohesive energies of 22 transition metals missed by 0.4 eV per atom on average, and a compound carries its elements' errors in proportion.", "The states at the Fermi level are averaged over about 0.1 eV.", "A label such as Si1 counts that element's sites, in the structure's order.", "The formation energy is relative to double hcp La, fcc Ir and diamond Si.", "Our list of phases has no other structure of this formula, so none was compared."], "values": {"formation_energy_eV_per_atom": -0.894, "energy_above_hull_meV_per_atom": 0, "cohesive_energy_eV_per_atom": 5.91, "band_gap_eV": 0.0, "states_at_fermi_level_per_eV_per_atom": 0.31, "unenhanced_sommerfeld_coefficient_mJ_per_K2_per_mol_of_atoms": 0.72, "density_g_per_cm3": 7.6, "volume_Å3_per_atom": 18.15, "magnetic_order": "none", "formation_energy_with_spin_orbit_eV_per_atom": -0.891, "band_gap_with_spin_orbit_eV": 0.0, "states_at_fermi_level_with_spin_orbit_per_eV_per_atom": 0.29, "dimensions_of_bonding": 3, "is_polar": true, "nearest_neighbours_Å": {"Ir–Si": 2.39, "La–Si": 3.15}, "neighbours": {"La": "12 Si (4 at 3.15, 4 at 3.17 and 4 at 3.37 Å) and 5 Ir at 3.40 Å", "Ir": "5 Si at 2.39 Å and 5 La at 3.40 Å", "Si1": "1 Ir at 2.39 Å, 4 Si at 2.61 Å and 4 La at 3.15 Å", "Si2": "2 Ir at 2.39 Å, 2 Si at 2.61 Å and 4 La (2 at 3.17 and 2 at 3.37 Å) [4 more Si at 3.03 Å]"}, "lowest_mixture_of_other_formulas": [{"formula": "La3Ir3Si7", "space_group": "Amm2", "share_of_atoms": 0.867, "formation_energy_eV_per_atom": -0.962, "structure_is_by_analogy": true}, {"formula": "Si", "share_of_atoms": 0.133}], "energy_above_that_mixture_meV_per_atom": -60}, "measured": ["Measured at an unlisted temperature: a = 4.282 Å and c = 9.838 Å (Engel et al., Journal of the Less-Common Metals 95, 309, 1983; COD 1542191). The relaxed volume is 0.6% larger. In the measured cell, the relaxed fractional coordinates put every atom within 0.01 Å of its measured place.", "The measured Debye temperature is 385 K, from the heat capacity's T³ term, on a polycrystal (Anand et al., arXiv:1407.6680, 2014).", "The measured electron–phonon coupling is 0.41, by McMillan's formula with μ* = 0.13, from the critical temperature, on a polycrystal (Anand et al., arXiv:1407.6680, 2014).", "The measured superconducting critical temperature is 0.72 K, from the heat capacity's jump, on a polycrystal (Anand et al., arXiv:1407.6680, 2014).", "The measured Sommerfeld coefficient is 4.6 mJ/K² per mole of formula units, from 0.35 to 3.8 K, by relaxation calorimetry, on a polycrystal (Anand et al., arXiv:1407.6680, 2014).", "Measured: Sommerfeld coefficient 0.92 mJ/(K² mol of atoms) (from 0.35 to 3.8 K, by relaxation calorimetry, on a polycrystal).", "Measured: Sommerfeld coefficient 0.92 mJ/(K²·mol of atoms) (normal state, heat capacity).", "Measured: band gap 0 eV (a metal, no gap).", "Measured: volume 17.99 Å³/atom (diffraction).", "Measured: volume 18.04 Å³/atom (diffraction)."], "structure": {"cell": {"a": 4.288, "c": 9.866}, "sites": [["La", "2a", 0, 0, 0], ["Ir", "2a", 0, 0, 0.3443], ["Si", "2a", 0, 0, 0.586], ["Si", "4b", 0, 0.5, 0.2367]], "relaxed_in": "r²SCAN", "before_relaxation": {"source": "a measured one from the Crystallography Open Database", "space_group": "I4mm", "cell": {"a": 4.282, "c": 9.838}, "sites": [["La", "2a", 0, 0, 0], ["Ir", "2a", 0, 0, 0.3455], ["Si", "2a", 0, 0, 0.5856], ["Si", "4b", 0, 0.5, 0.2367]]}}, "notes_on_the_results": {"notes": ["The relaxed crystal is itself among the listed phases, one from the Materials Project, and the Materials Project or the COD lists a sample in its space group.", "No lower state came from starting with parallel or opposed spins."]}, "run_times": {"relaxation_and_ground_state": ["r²SCAN single point, 11 runs: from 3 s (5 atoms, 432 k-points, light settings) to 43 s (10 atoms, 216 k-points, spin-polarised, light settings) on 4 vCPUs, summing to 2.5 min.", "r²SCAN single point (10 atoms, 256 k-points, spin-polarised, light settings): 27 s on 16 vCPUs (AMD EPYC).", "r²SCAN relaxation (5 atoms, 400 k-points, 5 steps): 13 s on 4 vCPUs (AMD EPYC).", "r²SCAN single point with band energies (5 atoms, 512 k-points, bands at 210 k-points): 18 s on 4 vCPUs (Intel Xeon).", "r²SCAN single point with density of states (5 atoms, 243 k-points, 1,944-point k-mesh for the density of states): 7 s on 4 vCPUs (AMD EPYC).", "r²SCAN+SOC single point with density of states (5 atoms, 243 k-points, 1,944-point k-mesh for the density of states): 23 s on 16 vCPUs (Intel Xeon).", "Together these used 26 vCPU-minutes."]}}